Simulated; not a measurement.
{"film": "amorphous In–Ga–Mg oxide (In:Ga:Mg = 1:1:1)", "defect": "one added H", "series": "Added H atoms in amorphous In–Ga–Mg oxide (In:Ga:Mg = 1:1:1), from site to site", "method": "Plane-wave PAW DFT in our DFT code, at the one k-point (¼, ¼, ¼) and at the film's own fixed lattice. r²SCAN found the structures, with the middle of a smooth cutoff at 330 eV in the searches and then at 540 eV. HSE06, DD-PBE0 and HISS are single points at those structures, at 510 eV. DD-PBE0 has 1/ε∞ = 0.3 of exact exchange, by the film's calculated ε∞, and HISS is a double range-separated hybrid. An even number of electrons was relaxed without spin, and then tested for a lower magnetic state in r²SCAN, but in the hybrids only at saddles with a narrow gap. \"HSE06, relaxed\" is no single point, but has each structure converged again in HSE06. At each charge DFT relaxed starting structures about the site, and for a full shell that stayed there a learned potential proposed more. The lowest form at the site was taken, which needn't be the lowest in the cell. Where hops were searched, it then settled, step by step, into any lower minimum that it reaches with its electrons kept, either over less than 0.2 eV or, if that minimum is no hop away, by a way no higher than its lowest hop. Values are for the settled form unless they say otherwise. H was searched throughout one sphere, of radius 3.5 Å about an O, so its forms lie at different places. At +1 it's a hydroxyl. At −1 it was searched as H⁻ on metal, and separately as a hydroxyl beside two electrons that metals trap within 4.2 Å of the H, and a level takes the lower of those in each method unless it says otherwise. That second search mostly began by drawing two metals together as the O between them made way, or by making room for a lone pair on any Sn, Sb or Ge. It had no learned potential, hops or settling, so how fast its form arises is unknown, and charge 0 wasn't started from it. A formation energy has the Fermi level at the conduction edge, counts O from ½O₂ and H from ½H₂ at rest, and has Kumagai and Oba's correction for a charge's images. A level (q/q′) is the Fermi level at which those charges tie. Levels are counted from the same method's conduction edge in the perfect cell, with its atoms at rest, so a negative one is in the gap and a positive one in the band. That edge is at Γ, from a 2×2×2 mesh. Electrons that spread over more than a quarter of the atoms are the band's, and give no value. Atoms' shares and charges, lengths and harmonic wavenumbers are r²SCAN's. A free energy adds the ideal gas and three modes for each atom that comes or goes, and no other change in the film's vibrations or edges. To see whether the glass itself had relaxed, each full shell's form was undone, with any missing O put back in the best of up to 25 holes. A form one hop away wasn't, and may include such a gain. It's the end of one of the lowest few hops, and others may end lower. A metal counts as bonded to O and to H within 2.65 and 2.45 Å for In, 2.35 and 2.2 Å for Ga and 2.65 and 2.45 Å for Mg. A bond to O is broken or made if it passes that by 0.15 Å on both sides. Coordinates are in Å from the O, the vacant site, the H or the middle of two H.", "film's_making": "The film is modelled by 6 cubic and periodic cells of 154 atoms, with no surface and no hydrogen of their own. They're fully oxidised (In at +3, Ga at +3, Mg at +2), so no cation dopes them, and they have no carriers. A learned potential cooled each from a melt, at 30 K/ps from 1,900 to 700 K, at no pressure. Its cations began mixed at random, and cells so small can't show whether they would separate. r²SCAN relaxed the cells to zero pressure, though a cube keeps a shear stress, mostly of 1 to 2 GPa, and aged them: it put a vacancy (neutral, and +2) or a proton at each O, or a hydride beside each metal atom, relaxed, undid that and relaxed again, and kept forms that were over 0.04 eV lower with no O–O or metal–metal bond. A wider search can still find lower ones. A sputtered or ALD film isn't made so, and its structure may differ.", "known_errors": "A random sample of defects was repeated, across some tens of amorphous oxides of In or Sn with various other cations. At the same structures, 34 r²SCAN levels differed in VASP by 0.03 eV, and 70 formation energies by 0.05 (root mean squares; 2 and 4% of the gap). From each method's conduction edge, 136 levels lay on average 0.53 eV higher in r²SCAN than in the RPA with G₀W₀'s edge, and 0.38 higher in HSE06 (20 and 14% of G₀W₀'s gap). DD-PBE0's and HISS's differed from the RPA's by 2 and 4% of it (root mean squares), though their gaps are 19 and 23% wider. None of those was a one-electron level, or that of a hydroxyl's own search. At 16 sites in ten oxides with other cations than In, Ga and Zn, about 50% more starts were added to r²SCAN's search for a hydroxyl at −1. Fourteen kept their energy within 0.05 eV. One came out 0.09 eV higher, and one 0.74 lower, which lowers its level by about a third of r²SCAN's gap. The following tests are of the same methods in amorphous In–Ga–Zn oxides. At 34 sites r²SCAN's search was repeated with twice the effort and another seed. Of their 60 forms, 49 kept their energy within 0.05 eV. Seven came out lower, by up to 0.4 eV (about 30% of r²SCAN's gap), and four higher, by up to 0.75. Forms in five compositions were relaxed again in cells eight times as large, in r²SCAN at the lower cutoff and with no new search. Some bare vacancies then gave their electrons to the band, and fell by 0.4 to 1.5 eV (30% of r²SCAN's gap or more), so the small cell can hold forms that a film wouldn't. They were all three neutral ones whose filled level lay within 0.3 eV of the conduction edge, three of 13 from there to 0.7, and seven of nine at +1 within 0.6, but none of 13 deeper forms. With electrons kept at the defect, 39 levels moved by 0.05 eV (root mean square; 4% of that gap), and 81 formation energies by 0.06, but 20 others, in which more than five atoms move over 0.5 Å, by 0.18 (15%). Those tests were made before the hydroxyl was searched at −1. With about twice the starts its energy stayed within 0.05 eV at 17 of 24 sites, fell at six, by up to 0.3 eV (about 25% of r²SCAN's gap), and rose at one, by 0.4. A site then also starts from the whole cell's other minima, which lowered about one in eight, by a median of 0.3 eV and up to 1.2. Others may be missed by as much. In cells eight times as large, 20 forms with two electrons trapped beside one H were relaxed again too. Five of the nine whose filled level lay over r²SCAN's conduction edge or within 0.3 eV of it gave them to the band, but none of 11 deeper ones. With their electrons kept, their levels moved by 0.05 eV (root mean square; 3% of r²SCAN's gap). With the hydroxyl, 13 r²SCAN levels differed in VASP by 0.02 eV (2% of the gap), and 11 lay on average 0.57 eV over the RPA's, HSE06's 0.36 over, DD-PBE0's 0.04 under and HISS's 0.06 over (19, 12, 1 and 2% of G₀W₀'s gap). The correction for images puts its whole charge at the H, which by a model of two point charges lowers its level by about 0.02 eV.", "lab_check": "Nothing that this method gives for defects in this film has been checked against measurements. Against six measured amorphous oxides with Sn or Mg, HSE06's gaps were on average 31% too narrow, and HISS's and DD-PBE0's 12 and 15% off (root mean squares). What follows is of the same method in oxides of In, Ga and Zn alone. We found no measured thermodynamic level or formation energy of this defect in an amorphous film, so those and their trends with composition are unchecked. r²SCAN and HSE06 make H a shallow donor in crystalline ZnO, In₂O₃ and β-Ga₂O₃, as H or muonium is observed to be, while DD-PBE0 and HISS put its (+1/−1) level 0.3 eV under β-Ga₂O₃'s conduction edge. In dense amorphous InGaZnO₄ each method makes the lowest H⁺ stabler than the lowest H⁻ up to the conduction edge, in all eight cells, and in HSE06 no neutral atom was stable at any of 58 sites, as measured carriers and muons imply. A hydroxyl beside two trapped electrons, which was searched after that check, is stabler than the cell's lowest H⁺ at the edge in one of them in DD-PBE0 and HISS, and in none in r²SCAN or HSE06. With no bar set, H⁻'s filled level there (at the 50 or so sites where it stood out from the valence band) was on average 27% shallower in HSE06 than a measured state that grows with H but may be OH's, and 3 to 6% deeper in HISS and DD-PBE0. Five of hydrogen's harmonic wavenumbers in crystalline ZnO and In₂O₃ were 5.3% from measured ones in r²SCAN (root mean square, with the stretches' anharmonicity taken out), which just misses our bar of 5%. HSE06's gap of amorphous InGaZnO₄ is 21% under measured ones, and DD-PBE0's and HISS's are 8 to 9% over.", "cell": {"atoms": "In22 Ga22 Mg22 O88", "side_Å": 12.51, "film's_density_g/cm³": 5.2}, "site": "cell 5, site 78, an O that was chosen at random, apart from its cell's others", "cell's_gap_eV": {"r²SCAN": 1.87, "HSE06": 2.89, "DD-PBE0": 4.07, "HISS": 3.83, "HSE06, relaxed": 2.95}, "calculated_static_permittivity_in_the_correction": 12.0, "charges": [{"charge": "+1", "starting_structures": "54, of which 10 went to another place or bonding", "hydrogen_is": "a hydroxyl", "hydrogen": [{"nearest_O_Å": 0.974, "next_O_Å": 2.24, "between_those_O_Å": 3.05, "nearest_O's_metals": "Ga at 1.97 Å (5 O), Mg at 2.29 Å (5 O), Ga at 2.34 Å (6 O)", "Bader_charge_e": 0.59}], "from_the_chosen_site_Å": 3.76, "film's_change": {"furthest_move": "Ga by 0.62 Å", "move_over_0.5_Å": "1 Ga", "bonds_made": "1 In–O and 2 Ga–O"}, "atoms_within_3.5_Å_xyz": "H 0.00 0.00 0.00; O -0.92 -0.29 -0.12; O 1.51 1.39 -0.89; Ga -1.20 -1.47 1.42; O 0.79 -1.96 1.33; Ga -2.05 1.76 -0.21; Mg -0.83 -1.88 -1.77; O -0.63 2.68 0.64; In 0.54 1.06 -2.74; Ga 1.07 2.88 0.01; O 1.05 -2.53 -1.62; O -0.70 -0.67 3.07; O -1.15 2.23 -2.17; Mg 3.24 0.41 -0.82; O -0.41 -0.71 -3.31", "H's_wavenumbers_cm⁻¹": [3620, 946, 830], "formation_energy_eV": {"r²SCAN": -0.57, "HSE06": -0.34, "DD-PBE0": 0.17, "HISS": 0.08, "HSE06, relaxed": -0.3}, "of_which_the_images'_correction_in_r²SCAN_eV": 0.09, "to_add_for_a_free_energy_eV": {"for its H, against 0.05 bar of H₂": {"100 °C": 0.45, "250 °C": 0.58}}}, {"charge": "0", "searched_without": "any start from the hydroxyl beside trapped electrons, which with one electron may be a form too, and the lowest", "starting_structures": "2, of which 1 gave electrons to the conduction band", "hydrogen_is": "H on metal", "hydrogen": [{"nearest_O_Å": 1.902, "its_metals": "Ga at 2.02 Å (5 O), Mg at 2.33 Å (5 O)", "Bader_charge_e": -0.16}], "from_the_chosen_site_Å": 2.98, "film's_change": {"furthest_move": "Mg by 0.96 Å", "move_over_0.5_Å": "1 Mg and 3 O", "bonds_broken": "3 Mg–O", "bonds_made": "2 Mg–O"}, "formation_energy_eV": {"r²SCAN": 2.29, "HSE06": 2.46, "DD-PBE0": 2.47, "HISS": 2.58, "HSE06, relaxed": 2.44}}, {"charge": "−1", "searched_as": "H⁻ on metal", "starting_structures": "45, of which 6 gave electrons to the conduction band and 8 went to another place or bonding", "hydrogen_is": "H on metal", "hydrogen": [{"nearest_O_Å": 2.492, "its_metals": "Ga at 1.67 Å (5 O), Mg at 2.15 Å (5 O)", "Bader_charge_e": -0.56}], "from_the_chosen_site_Å": 3.09, "film's_change": {"furthest_move": "O by 1.38 Å", "move_over_0.5_Å": "3 O, 1 Mg and 1 In", "bonds_broken": "1 In–O and 3 Mg–O", "bonds_made": "1 In–O and 3 Mg–O"}, "atoms_within_3.5_Å_xyz": "H 0.00 0.00 0.00; Ga 1.36 -0.66 0.71; Mg -0.92 -1.94 0.17; O -0.04 -1.47 2.01; O 2.55 -0.01 -0.76; O -1.56 1.51 -1.58; O 1.20 -2.39 -0.22; O 1.76 1.11 1.71; Ga -1.10 -0.08 -2.50; Mg 0.09 2.21 1.69; O -1.25 -1.82 -1.79; O -1.76 1.50 1.77; O 0.59 -0.19 -2.93; In -2.85 0.94 0.05; O -2.76 -1.04 0.79; Mg 0.87 -2.04 -2.22; O 0.43 3.16 0.01; In -1.67 -0.39 2.74; Ga -0.51 3.05 -1.61", "H's_wavenumbers_cm⁻¹": [1534, 920, 798], "highest_filled_Kohn–Sham_level_with_over_8%_on_H,_where_near_or_over_the_valence_edge_eV": {"r²SCAN": -1.6, "HSE06": -2.47, "DD-PBE0": -3.6, "HISS": -3.28, "HSE06, relaxed": -2.51}, "formation_energy_eV": {"r²SCAN": 1.32, "HSE06": 1.18, "DD-PBE0": 0.68, "HISS": 0.91, "HSE06, relaxed": 1.13}, "of_which_the_images'_correction_in_r²SCAN_eV": 0.1, "to_add_for_a_free_energy_eV": {"for its H, against 0.05 bar of H₂": {"100 °C": 0.32}}}, {"charge": "−1", "searched_as": "a hydroxyl beside two trapped electrons", "starting_structures": "91, of which 22 gave electrons to the conduction band, 28 went to another place or bonding and 12 trapped their charge elsewhere in the film. The structure given was relaxed from a minimum of another search in this cell", "hydrogen_is": "a hydroxyl", "hydrogen": [{"nearest_O_Å": 0.986, "next_O_Å": 1.69, "between_those_O_Å": 2.55, "nearest_O's_metals": "Ga at 1.88 Å (4 O), In at 2.30 Å (5 O)", "Bader_charge_e": 0.61}], "trapped_electrons": {"of_the_highest_filled_level": "Ga with 3 O has 26% (and gains 0.80 e), In with 5 O has 14% (and gains 0.35 e)", "closest_of_those_metals": "Ga–In at 2.60 Å, against 3.22 in the perfect film"}, "from_the_chosen_site_Å": 3.07, "film's_change": {"furthest_move": "O by 2.09 Å", "move_over_0.5_Å": "8 O, 3 In, 1 Mg and 1 Ga", "bonds_broken": "4 In–O, 1 Ga–O and 1 Mg–O", "bonds_made": "4 In–O, 3 Ga–O and 5 Mg–O"}, "atoms_within_3.5_Å_xyz": "H 0.00 0.00 0.00; O -0.12 -0.63 0.75; O 1.18 0.66 -1.02; In 1.59 0.55 1.74; Ga -1.93 -1.01 1.09; Ga 0.19 0.14 -2.47; O -1.62 0.28 -2.06; O -1.54 2.31 0.37; In 2.20 -1.36 -1.08; O 0.43 -1.71 -2.24; Mg -1.38 -2.20 -1.62; O 2.98 -0.64 0.71; O 0.01 1.48 2.89; O -2.85 -1.65 -0.39; Ga -2.23 2.09 -1.35; In 1.96 2.62 -1.01; O 2.23 2.39 1.05", "H's_wavenumbers_cm⁻¹": [3288, 1109, 806], "trapped_electrons'_Kohn–Sham_level_eV": {"r²SCAN": -1.16, "HSE06": -1.83, "DD-PBE0": -2.9, "HISS": -2.45, "HSE06, relaxed": -1.87}, "formation_energy_eV": {"r²SCAN": 0.4, "HSE06": 0.34, "DD-PBE0": -0.09, "HISS": 0.25, "HSE06, relaxed": 0.29}, "of_which_the_images'_correction_in_r²SCAN_eV": -0.01, "relaxed_at_+1,_in_r²SCAN_at_the_lower_cutoff": {"over_the_form_given_at_+1_eV": 2.45, "film's_furthest_atom_from_its_first_place_Å": 2.05}}], "level_(+1/−1)_from_the_conduction_edge_eV": {"r²SCAN": 0.49, "HSE06": 0.34, "DD-PBE0": -0.13, "HISS": 0.08, "HSE06, relaxed": 0.29}, "that_level_with_each_form_at_−1_eV": {"searched as H⁻ on metal": {"r²SCAN": 0.95, "HSE06": 0.76, "DD-PBE0": 0.26, "HISS": 0.41, "HSE06, relaxed": 0.71}, "searched as a hydroxyl beside two trapped electrons": {"r²SCAN": 0.49, "HSE06": 0.34, "DD-PBE0": -0.13, "HISS": 0.08, "HSE06, relaxed": 0.29}}, "stable_charge_at_the_conduction_edge,_before_any_hop": {"r²SCAN": "+1", "HSE06": "+1", "DD-PBE0": "−1", "HISS": "+1", "HSE06, relaxed": "+1"}, "those_methods_agree_on_it": false, "notes": ["At charge +1, it settled outside the places or the bonding that were searched, and the values are for where it went.", "In the second form at −1, the film doesn't go back once the defect is undone, but in r²SCAN stays 1.59 eV over where it began."], "note_on_the_runs": "A run of rough relaxations has up to four, with the time of all and the steps of the longest.", "run_times": ["rough r²SCAN relaxations of a search, in our DFT code, 59 runs (154 to 155 atoms): 80 to 2,616 s each on 4 vCPUs (AMD EPYC, Intel Xeon).", "relaxations with a learned potential, and not DFT, 2 runs (155 atoms): 8 to 9 s each on one shared H100.", "r²SCAN relaxation and single point, in our DFT code, 7 runs (154 to 155 atoms): 126 to 538 s each on 8 vCPUs (AMD EPYC, Intel Xeon).", "single points in HSE06, DD-PBE0, HISS, with the search for lower states, in our DFT code, 5 runs (154 to 155 atoms): 41 to 142 s each on one H100.", "HSE06 relaxation and single point, in our DFT code, 5 runs (154 to 155 atoms): 23 to 43 s each on one H100.", "r²SCAN force constants by finite differences, in our DFT code, 3 runs (155 atoms): 131 to 590 s each on 8 vCPUs (AMD EPYC, Intel Xeon).", "the molecule H₂ in each method, in our DFT code (2 atoms): 104 s on 8 vCPUs (AMD EPYC).", "single points in r²SCAN, HSE06, DD-PBE0, HISS, with the search for lower states, in our DFT code (154 atoms): 167 s on one H100.", "single points in HSE06, with the search for lower states, in our DFT code (154 atoms): 32 s on one H100."]}